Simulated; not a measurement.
{"formula": "ZnWN2", "space_group": "P6_3/mmc", "property": "Seebeck coefficient against doping and temperature", "of": {"carriers": "holes"}, "method": {"name": "Boltzmann equation at a constant relaxation time, on HSE06's bands with spin–orbit coupling, as our own script fitted them to its levels and r²SCAN's", "program": "The DFT code and BoltzTraP2 26.3.1", "known_error": "In our tests on 16 doped crystals with gaps under 1 eV in r²SCAN, it missed 66 measured coefficients by 20 μV/K in the median, and nine in ten by under 70. Our checks add no k-points between the lines that a note describes, so a value can occasionally be off by several times what they show, above all where many bands cross near an edge, as in a supercell."}, "notes": ["Each mass is that of one parabolic band with as many holes and the same conductivity or Seebeck coefficient. Those are of the holes alone, and count the undoped crystal's own among them.", "The values without an axis are for grains of all orientations side by side.", "While one sign of carrier conducts, the coefficient depends on how the relaxation time changes with energy, and not on its length. The second set of values has scattering in proportion to the density of states, which in doped crystals missed measurements by more, nearly always falling short, and sometimes had the wrong sign.", "The highest power factor is sought among the dopings of 10¹⁷ to 10²¹ per cm³ that give the coefficient the carriers' own sign, and leave the Fermi level within 0.5 eV of the gap.", "Doping only moves the Fermi level in the static crystal's bands, which is crude at 10²¹ per cm³. Phonon drag and polarons are left out, and whether the crystal can be so doped or so heated isn't calculated."], "caution": "Some of these results are doubtful; see the notes after them.", "values": {"net_doping_per_cm3": [1e+18, 1e+19, 1e+20, 1e+21], "seebeck_coefficient_microvolt_per_K": {"300 K": [426, 234, 80, null], "600 K": [516, 320, 141, null], "900 K": [445, 371, 185, null]}, "seebeck_coefficient_with_scattering_by_density_of_states_microvolt_per_K": {"300 K": [381, 192, null, null], "600 K": [470, 276, 105, null], "900 K": [490, 325, 143, null]}, "seebeck_coefficient_by_axis_microvolt_per_K": {"a": {"300 K": [426, 234, 81, null], "600 K": [517, 320, 141, null], "900 K": [467, 371, 185, null]}, "c": {"300 K": [null, null, 80, null], "600 K": [516, 320, null, null], "900 K": [396, 370, null, null]}}, "conductivity_over_relaxation_time_1e18_per_ohm_m_s": {"300 K": [0.047, 0.47, 4.6, null], "600 K": [0.047, 0.46, 4.6, null], "900 K": [0.054, 0.46, 4.5, null]}, "conductivity_over_relaxation_time_by_axis_1e18_per_ohm_m_s": {"a": {"300 K": [0.05, 0.5, 4.9, null], "600 K": [0.049, 0.49, 4.9, null], "900 K": [0.056, 0.49, 4.8, null]}, "c": {"300 K": [null, null, 4.0, null], "600 K": [0.041, 0.41, 4.0, null], "900 K": [0.049, 0.4, null, null]}}, "undoped_seebeck_coefficient_microvolt_per_K": {"600 K": -166, "900 K": -125}, "undoped_seebeck_coefficient_with_scattering_by_density_of_states_microvolt_per_K": {"600 K": 477, "900 K": 343}, "undoped_seebeck_coefficient_by_axis_microvolt_per_K": {"a": {"600 K": -60, "900 K": -45}, "c": {"600 K": -348, "900 K": null}}, "undoped_conductivity_over_relaxation_time_1e18_per_ohm_m_s": {"600 K": 0.00076, "900 K": 0.029}, "undoped_conductivity_over_relaxation_time_by_axis_1e18_per_ohm_m_s": {"a": {"600 K": 0.00073, "900 K": 0.028}, "c": {"600 K": 0.00084, "900 K": 0.032}}, "undoped_carriers_of_each_sign_per_cm3": {"600 K": 7400000000000000.0, "900 K": 2.9e+17}, "fermi_level_below_the_valence_band_top_eV": {"300 K": [-0.06, 0.0, 0.13, null], "600 K": [-0.18, -0.06, 0.11, null], "900 K": [-0.31, -0.14, 0.08, null]}, "conductivity_mass_in_electron_masses": {"300 K": [0.6, 0.6, 0.61, null], "600 K": [0.61, 0.61, 0.61, null], "900 K": [0.61, 0.62, 0.62, null]}, "seebeck_mass_in_electron_masses": {"300 K": [0.59, 0.59, 0.6, null], "600 K": [0.6, 0.6, 0.6, null], "900 K": [0.6, 0.6, 0.6, null]}, "highest_power_factor_over_relaxation_time_1e10_W_per_m_K2_s": {"300 K": 3.3, "600 K": null, "900 K": 17}, "doping_at_that_power_factor_per_cm3": {"300 K": 4e+19, "600 K": null, "900 K": 2e+20}, "seebeck_coefficient_at_that_power_factor_microvolt_per_K": {"300 K": 130, "600 K": null, "900 K": 134}, "gap_of_these_bands_eV": 0.95}, "structure": {"cell": {"a": 2.904, "c": 10.768}, "sites": [["Zn", "2a", 0, 0, 0], ["W", "2c", "1/3", "2/3", 0.25], ["N", "4f", "1/3", "2/3", 0.6294]], "relaxed_in": "r²SCAN", "starting_structure": "a calculated one from the Open Quantum Materials Database"}, "ground_state": {"method": "r²SCAN", "program": "dft", "energy_above_hull_meV_per_atom": 35, "magnetic_order": "none"}, "notes_on_the_results": {"notes": ["The bands are r²SCAN's, corrected by a fit to HSE06's own levels at 48 k-points. Near the edges the fit misses a point that is left out of it by about 1 meV, on average.", "The bands have a gap of 0.95 eV, against a gap of 0.49 eV in r²SCAN with spin–orbit coupling.", "Within 0.3 eV of their top, the valence bands have maxima at Γ (one valley).", "The sums count the calculated bands' states within 1.2 eV of the band edges, with BoltzTraP2's limit on the Fermi function's argument (fd._FD_XMAX) set to 60. For the second set, our script finds the mean squared velocity at each energy in bins of 0.005 meV, on up to eight randomly shifted k-meshes.", "BoltzTraP2 interpolated the bands from 399 k-points that symmetry leaves distinct, and misses further points near the edges by about 1 meV. The crystal's lattice planes lie up to 10.8 Å apart, so each k-point near a band edge was put on a line of 16 across the zone, at right angles to those planes. As a check, the sums were repeated with lines of half as many, and with a Fourier series that is smoother from one line to the next, each time with other random shifts. That changes the given tables of Seebeck coefficients and conductivities by 5% or less, with a coefficient's size taken as at least 86 μV/K and at most 500. Any that it changes by over 5%, or doesn't give, is null, as is an axis's coefficient wherever its conductivity is. So is any mass or power factor that rests on one, or itself changes by over 10%, or whose best doping isn't settled.", "The undoped crystal's own electrons and holes change the coefficient by 10 μV/K or more up to 10¹⁸ per cm³ at 900 K, and the second set's often at heavier doping and lower temperature too. Those values hang on the gap, and on giving electrons and holes the same relaxation time.", "The undoped values hang on the gap, and the coefficient above all on the assumption that electrons and holes have the same relaxation time. At 600 and 900 K the two sets disagree even in its sign, so the bands alone don't settle it. At 600 K they hold only for a perfect crystal, since a real one's defects can outnumber so few carriers. At 300 K so few carriers cross the gap that they aren't given.", "A Seebeck coefficient is also null where the Fermi level would lie over 0.5 eV beyond the gap, which wasn't calculated.", "The remaining notes are on the crystal's structure and ground state.", "Another structure of this formula, one built by analogy with a form of ZnMoN₂, in space group P6_3mc, lies 24 meV per atom below the crystal.", "In r²SCAN, a gap as narrow as this crystal's is often half the real one, or less."]}, "run_times": {"this_property": ["r²SCAN+SOC single point with band energies, 2 runs (8 atoms, 300 k-points): 4 s (bands at 63 k-points) and 10 s (bands at 112 k-points) on 16 vCPUs.", "r²SCAN+SOC single point with band energies, 2 runs (8 atoms, 300 k-points): 10 s (bands at 21 k-points) and 11 s (bands at 16 k-points) on 4 vCPUs.", "Gaussian-process model of a hybrid's correction to the bands, 3 runs: 1 s each on 4 vCPUs (AMD EPYC), summing to 3 s.", "HSE06+SOC single point with band energies, 2 runs (8 atoms, 98 k-points, light settings): 32 s (bands at 18 k-points) and 65 s (bands at 14 k-points) on 16 vCPUs.", "r²SCAN+SOC single point with band energies, 2 runs (8 atoms, 300 k-points, bands at 126 k-points): 24 to 27 s each on 16 vCPUs (Intel Xeon).", "BoltzTraP2, band interpolation and Boltzmann transport, 3 runs (8 atoms, 4 bands): from 10 s (275 irreducible k-points) to 15 s (399 irreducible k-points) on 4 vCPUs (AMD EPYC), summing to 39 s.", "BoltzTraP2, band interpolation and search for valleys (8 atoms, 4 bands, 153 irreducible k-points): 4 s on 4 vCPUs (AMD EPYC).", "Together these used 48 vCPU-minutes."]}}